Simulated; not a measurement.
{"formula": "Sr2MnAu3Sb4", "space_group": "P-4m2", "property": "magnetic moments under pressure", "method": {"name": "r²SCAN+rVV10, from cells of slightly less and more volume with the shape and atoms relaxed, at 0 K", "program": "dft", "known_error": "In our tests of r²SCAN on three strongly magnetic metals, the net moment's fall with pressure was within 12% of the measured one in two of them, but three times too small in YFe₂, and in 29 crystals whose d ln m/d ln V was 1 or more, another meta-GGA found no magnetic order in half, and typically differed by a factor of two in the rest."}, "notes": ["The values leave out spin–orbit coupling.", "The remaining notes are on the crystal's structure and ground state.", "r²SCAN+rVV10 can give a metal moments that are too large, or that the real one lacks, and can choose the wrong order."], "caution": "Some of these results are doubtful; see the notes after them.", "values": {"log_moment_slope_with_log_volume": 0.32, "hydrostatic_bulk_modulus_GPa": 68.2}, "structure": {"cell": {"a": 4.696, "c": 11.506}, "sites": [["Sr", "2g", 0, 0.5, 0.252], ["Mn", "1a", 0, 0, 0], ["Au", "1b", 0.5, 0.5, 0], ["Au", "2g", 0, 0.5, 0.6389], ["Sb", "1c", 0.5, 0.5, 0.5], ["Sb", "1d", 0, 0, 0.5], ["Sb", "2g", 0, 0.5, 0.8693]], "relaxed_in": "r²SCAN+rVV10", "starting_structure": "a calculated one from the Alexandria database"}, "ground_state": {"method": "r²SCAN+rVV10", "program": "dft", "energy_above_hull_meV_per_atom": 91, "magnetic_order": "antiferromagnetic"}, "notes_on_the_results": {"notes": ["With 2% less and more volume (steps of 0.02 in ln V), and the shape and atoms relaxed, in the same magnetic order, the pressure changes by +1.43 and −1.30 GPa, which is a bulk modulus of 68.2 GPa. Each 1% of volume changes a by 0.37% and c by 0.26%.", "The integral of the spin density's size, which is 0.46 μB per atom, changes by −0.67% when squeezed and by +0.63% when stretched, so d ln m/d ln V is 0.32.", "Its elastic constants didn't settle whether the structure is mechanically stable, and these results are for it with its symmetry kept."]}, "run_times": {"this_property": ["r²SCAN+rVV10 relaxation in a fixed cell, 5 runs (20 atoms, 243 k-points, spin-polarised): from 87 s (1 step) to 3.3 min (4 steps) on 16 vCPUs (Intel Xeon), summing to 12 min."]}}